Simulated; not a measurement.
{"formula": "Gd4Si3S12", "space_group": "P2_1/c", "property": "magnetic ordering temperature, exchange couplings and magnons", "method": {"name": "r²SCAN fit to collinear orders' energies, with a classical Monte Carlo", "program": "The DFT code and UppASD 6.0.2", "known_error": "Our tests had too few crystals with such spins to give its error."}, "notes": ["These values belong to the calculated collinear order, which may well not be the real one, and another order would have others.", "The couplings are from the energies of collinear orders, with the relaxed crystal held. 26 runs were made, in cells of up to 76 atoms. The k-meshes have 6 points.", "The model leaves out anisotropy, which can hold a collinear order against a small gain.", "The Curie–Weiss temperature is much rougher than an ordering temperature, and can have the wrong sign where couplings compete.", "A coupling's neighbours are the number of such pairs that an atom of its first site has, on average.", "With the same couplings, quantum spins S would have mean-field and Curie–Weiss temperatures (S + 1)/S times as large as these classical ones.", "The model leaves out the spins' dipolar energy, which matters where they order at a few kelvin.", "An element's sites are numbered as they come in the structure.", "The remaining notes are on the crystal's structure and ground state.", "The gap in r²SCAN is typically 20 to 30% too narrow, by our tests.", "r²SCAN can choose the wrong magnetic order, or give one to a crystal that really has none."], "caution": "Some of these results are doubtful; see the notes after them.", "values": {"curie_temperature_K": null, "mean_field_temperature_K": null, "curie_weiss_temperature_K": 0.17, "model_keeps_the_order": false, "magnon_bandwidth_meV": null, "mean_spins_with_what_they_induce_μB": {"Gd1": 7.0, "Gd2": 7.0, "Gd3": 7.0, "Gd4": 7.0}, "chief_couplings": [{"pair": "Gd2–Gd4", "distance_Å": 4.21, "neighbours": 1, "spins": "opposed", "J_meV": -0.3}, {"pair": "Gd1–Gd1", "distance_Å": 4.26, "neighbours": 1, "spins": "parallel", "J_meV": -0.37}, {"pair": "Gd1–Gd2", "distance_Å": 4.45, "neighbours": 1, "spins": "parallel", "J_meV": -0.1}, {"pair": "Gd1–Gd2", "distance_Å": 4.89, "neighbours": 1, "spins": "parallel", "J_meV": 0.23}, {"pair": "Gd1–Gd2", "distance_Å": 5.76, "neighbours": 1, "spins": "parallel", "J_meV": -0.08}, {"pair": "Gd3–Gd4", "distance_Å": 4.5, "neighbours": 1, "spins": "opposed", "J_meV": 0.22}, {"pair": "Gd3–Gd4", "distance_Å": 5.3, "neighbours": 1, "spins": "opposed", "J_meV": -0.13}, {"pair": "Gd3–Gd4", "distance_Å": 5.55, "neighbours": 1, "spins": "opposed", "J_meV": -0.07}, {"pair": "Gd2–Gd3", "distance_Å": 4.55, "neighbours": 1, "spins": "parallel", "J_meV": 0.19}, {"pair": "Gd2–Gd3", "distance_Å": 4.95, "neighbours": 1, "spins": "parallel", "J_meV": 0.16}, {"pair": "Gd1–Gd3", "distance_Å": 4.79, "neighbours": 1, "spins": "parallel", "J_meV": 0.31}, {"pair": "Gd1–Gd3", "distance_Å": 5.52, "neighbours": 1, "spins": "parallel", "J_meV": 0.09}, {"pair": "Gd3–Gd3", "distance_Å": 4.85, "neighbours": 1, "spins": "parallel", "J_meV": 0.43}, {"pair": "Gd1–Gd4", "distance_Å": 5.73, "neighbours": 1, "spins": "opposed", "J_meV": -0.37}, {"pair": "Gd4–Gd4", "distance_Å": 5.81, "neighbours": 2, "spins": "parallel", "J_meV": -0.08}]}, "structure": {"cell": {"a": 9.966, "b": 11.102, "c": 17.31, "beta": 111.05}, "sites": [["Gd", "4e", 0.0151, 0.0181, 0.1254], ["Gd", "4e", 0.1019, 0.6246, 0.132], ["Gd", "4e", 0.3162, 0.6509, 0.9405], ["Gd", "4e", 0.4675, 0.24, 0.2894], ["Si", "4e", 0.024, 0.2149, 0.7337], ["Si", "4e", 0.2578, 0.6184, 0.5601], ["Si", "4e", 0.3976, 0.0507, 0.618], ["S", "4e", 0.0666, 0.5436, 0.8125], ["S", "4e", 0.0983, 0.7398, 0.4865], ["S", "4e", 0.1079, 0.2117, 0.8637], ["S", "4e", 0.1573, 0.6658, 0.3117], ["S", "4e", 0.1846, 0.2229, 0.191], ["S", "4e", 0.1843, 0.0558, 0.0275], ["S", "4e", 0.1927, 0.0243, 0.5247], ["S", "4e", 0.2642, 0.653, 0.6828], ["S", "4e", 0.381, 0.523, 0.2283], ["S", "4e", 0.4486, 0.064, 0.4061], ["S", "4e", 0.4577, 0.6551, 0.5526], ["S", "4e", 0.476, 0.2268, 0.6276]], "relaxed_in": "r²SCAN", "starting_structure": "a measured one from the Crystallography Open Database"}, "ground_state": {"method": "r²SCAN", "program": "dft", "energy_above_hull_meV_per_atom": 0, "magnetic_order": "ferrimagnetic", "kind_of_order_is_decided_in_this_method": false}, "notes_on_the_results": {"notes": ["They are fitted to E = −Σ J e·e over pairs of unit vectors, so a positive J favours parallel spins. There are 19 couplings, out to 5.8 Å, which take in those of longer bonds. Of the couplings, 4 are too small to tell from none, and taken as none. The fit misses the energies by 0.04 meV per spin, where those energies span 0.81 meV per spin. So large a misfit could hide weak couplings that matter, so the results are rough.", "All of one atom's couplings add up to: Gd1 +0.45, Gd2 +0.71, Gd3 +1.17, Gd4 +0.49 meV. In such a sum each counts as positive where it favours this order. In the model, parallel spins lie 0.33 meV per spin above this order, with the structure held.", "Cooled in UppASD, the model ends in another collinear order, 0.15 meV per spin below this order. That gain is 30.5% of the cooled state's energy. In that state the Gd3–Gd4 pairs at 4.50 Å that are opposed in this order have a mean cosine of +1.00, and the Gd2–Gd3 pairs at 4.55 Å that are parallel in this order have a mean cosine of −1.00.", "In a classical Monte Carlo (UppASD) the cooled state orders at 2.2 K, against 4.3 K in mean field. Since that state isn't the collinear order that was calculated, neither of its temperatures is given as a value. In two directions or three the order has next to no stiffness against a slow twist, since its couplings are weak there, or cancel. The Monte Carlo's figure then rests on what little holds the order together, and on the shape of the sample that was simulated, so it isn't given as a value. Whether and where the real crystal orders would also depend on quantum fluctuations and on the anisotropy, which is left out. In a ferrimagnet the Curie–Weiss temperature describes only the susceptibility far above the transition, and says little about the transition itself.", "The remaining notes are on the crystal's structure and ground state.", "The magnetic order is undecided, since the lowest states are too close to rank with confidence."]}, "run_times": {"this_property": ["r²SCAN single point, 26 runs (76 atoms, 6 k-points, spin-polarised): 36 s to 1.9 min each on 16 vCPUs, summing to 26 min.", "UppASD, classical Heisenberg Monte Carlo temperature scan with the model's ground state (16 spins and 56 couplings per cell, supercells of some thousands of spins): 72 s on 16 vCPUs (AMD EPYC).", "Together these used 7.4 vCPU-hours."]}}